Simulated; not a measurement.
{"material": "ZrO2 with Gd on 12.5% of the cation sites and Ta on 12.5% of the cation sites, stress-free", "series": ["Fluorite oxides with 4 Gd on cation sites and 4 Ta on cation sites, in a cell of 32 formula units, stress-free: the host changes", "ZrO2 with 4 X on cation sites and 4 Ta on cation sites, in a cell of 32 formula units, stress-free: the element X changes", "ZrO2 with n Gd on cation sites and n Ta on cation sites, in a cell of 32 formula units, stress-free: the number n changes"], "method": "Plane-wave PAW DFT in our DFT code, with static nuclei, in a neutral periodic cell of 32 formula units, Zr24Gd4Ta4O64. Structures were searched with the learned potential PET-MAD, which also proposed the steps, and relaxed on r²SCAN+rVV10's forces at the k-point (¼, ¼, ¼). Values in r²SCAN, PBEsol and LDA are each relaxed again in that functional, on its own lattice, and HSE06's are single points on the r²SCAN+rVV10 structures. Energies, gaps and charges are taken on four k-points that include Γ, after a search for lower electronic states, which also tries spin in the main method, and in the others if the gap is narrow. A gap is between the last filled and the first empty level there, a defect's included. The smooth cutoff is centred at 570 eV, or 510 eV in HSE06. The cell's edges are free and its angles held. The polar phase's long axis is a, its polar and spacer layers alternate along b, and its polar axis is c. Space groups are those of the pure oxides. The starting state was tested for a plateau by relaxing its atoms further, towards 0.001 eV/Å, and then its cell if they moved, and any fall of over 0.5 meV per formula unit was kept. The reversed states and any minimum on a route weren't tested so. The cations are in one fixed quasi-random arrangement. The 4f shell of Gd is held in the core. Coordinations are Hoppe's effective ones, with their weighted bond lengths. The dopants' and vacancies' sites aren't searched again in the reversed state, so it can differ in energy. Uniform reversal is a climbing elastic band on which the rows of anions along c are held in step, as is the ions' net shift along a and b. The atoms are otherwise free. A barrier is its top over the starting state. That top wasn't tested for a second unstable direction, so a lower way may lie beside it. The polarisation is half the charge that a reversal moves along c, by Berry phases. Those phases, and the images' and the reversed state's energies, are at (¼, ¼, ¼). The steepest slope is the field along c at which the band's own path would run downhill throughout. Nothing is relaxed in a field, so it only estimates the intrinsic coercive field. Real films switch by nuclei and moving walls, at lower fields. The free path holds no atoms, and its barrier depends on the cell's size. It was searched with PET-MAD, on which its way between the saddles rests. The other methods have only the saddle that is highest in the main one.", "known_errors": ["The checks against measurements give mean differences, for r²SCAN+rVV10 unless another method is named. Our marks were set beforehand. A value's is in brackets, and changes between compositions or stresses have to be within 50% of their size, with 80% going the right way.", "The polarisation by the tetragonal route, against spontaneous ones inferred from Y-doped HfO2 films: 12% off on 3 values (mark 20%). This met our marks.", "That polarisation, against √3 times the remanent one of (111) HfO2 films with Ce, Y or Zr: 2.1 times as large on 5 values (mark 20%); the changes are 46% off; 2 of 2 go the right way. This missed our marks. A remanent value counts only the part of a film that is polar and switches.", "The steepest slope of a uniform reversal's energy against its polarisation, on the route where it's least, against the coercive fields along c of (111) HfO2 films with Ce, Y or Zr: 7.7 times as large on 5 values (mark 50%). This missed our marks. Films switch by nuclei and moving walls.", "Barriers have no measured values. Other dopants weren't checked, nor the effects of vacancies or strain.", "VASP's r²SCAN+rVV10 differs by 4% on 22 barriers (of 74 meV per formula unit on average).", "In undoped crystals, on 24 barriers (of 106 meV per formula unit on average), the differences from the RPA are 5% for r²SCAN+rVV10, 7% for r²SCAN, 5% for PBEsol, 9% for LDA and 12% for HSE06.", "The free path is searched twice, the second time harder, and the lower sound one is kept. ", "Our DFT code warns that the Berry phases' mesh is coarse, but 2×2×4 k-points changed 15 polarisations by 0.3% at most.", "Another quasi-random arrangement of the dopants changed 48 uniform barriers by 11% on average, and 37 meV per formula unit at most."], "doubts": ["Some of these results are doubtful; see the notes after them."], "starting_state": {"r²SCAN+rVV10": {"a_b_c_A": [5.288, 5.087, 5.11], "volume_per_cation_site_A3": 34.37, "by_element": {"Gd": {"coordination": 6.7, "bond_A": 2.29, "bader_charge_e": 2.21}, "Zr": {"coordination": 6.7, "bond_A": 2.148, "bader_charge_e": 2.69}, "Ta": {"coordination": 6.3, "bond_A": 2.035, "bader_charge_e": 3.03}, "O": {"coordination": 3.3, "bond_A": 2.138, "bader_charge_e": -1.33}}, "mean_anion_shifts_from_fluorite_A": {"tetragonal_along_a": 0.358, "polar_along_c": 0.284, "antipolar_along_c": 0.276}}, "gap_eV": {"r²SCAN+rVV10": 4.07, "HSE06": 5.19}}, "uniform_reversal": {"by the tetragonal structure": {"motion": "The threefold oxygens go back through their fluorite sites, and the same layers end polar.", "barrier_meV_per_formula_unit": {"r²SCAN+rVV10": 26.3, "r²SCAN": 22.7, "PBEsol": 27.4, "LDA": 27.0, "HSE06": 23.1}, "polarisation_uC_per_cm2": {"r²SCAN+rVV10": 52.0, "r²SCAN": 48.9, "PBEsol": 52.7, "LDA": 55.0}, "steepest_slope_as_a_field_there_and_back_MV_per_cm": {"r²SCAN+rVV10": [6.9, 8.2], "r²SCAN": [5.7, 7.5], "PBEsol": [7.5, 8.6], "LDA": [7.8, 8.3]}, "reversed_state's_energy_meV_per_formula_unit": {"r²SCAN+rVV10": -2.6, "r²SCAN": -3.0, "PBEsol": -2.4, "LDA": -2.1}, "r²SCAN+rVV10": {"band": "It began as a straight one by the undistorted tetragonal structure, since a band by way of the relaxed tetragonal minimum was higher.", "anions'_mean_travel_against_the_cations_A": 0.565, "effective_charge_of_an_anion_over_that_travel_e": -1.97, "images": {"charge_switched_uC_per_cm2": [0.0, 6.9, 13.8, 21.1, 27.9, 40.0, 54.1, 65.3, 78.3, 83.6, 90.5, 97.1, 104.0], "energy_meV_per_formula_unit": [0.0, 4.7, 14.7, 23.6, 26.4, 19.2, 9.0, 16.6, 25.2, 23.1, 13.7, 2.5, -2.6], "largest_force_left_eV_per_A": 0.08}}, "top": {"r²SCAN+rVV10": {"a_b_c_A": [5.287, 5.119, 5.112], "volume_per_cation_site_A3": 34.59, "by_element": {"Gd": {"coordination": 7.2, "bond_A": 2.315, "bader_charge_e": 2.22}, "Zr": {"coordination": 6.3, "bond_A": 2.139, "bader_charge_e": 2.69}, "Ta": {"coordination": 5.2, "bond_A": 1.977, "bader_charge_e": 3.01}, "O": {"coordination": 3.0, "bond_A": 2.125, "bader_charge_e": -1.34}}, "mean_anion_shifts_from_fluorite_A": {"tetragonal_along_a": 0.309, "polar_along_c": 0.124, "antipolar_along_c": 0.1}}, "gap_eV": {"r²SCAN+rVV10": 4.23, "HSE06": 5.35}}}, "with the layers changing roles": {"motion": "The spacer layers turn polar as the polar ones turn into spacers. Halfway is the Pbcn structure, or the tetragonal one where the antipolar shift vanishes.", "barrier_meV_per_formula_unit": {"r²SCAN+rVV10": 25.3, "r²SCAN": 21.3, "PBEsol": 26.8, "LDA": 26.4, "HSE06": 22.1}, "polarisation_uC_per_cm2": {"r²SCAN+rVV10": 52.0, "r²SCAN": 48.8, "PBEsol": 52.7, "LDA": 55.2}, "steepest_slope_as_a_field_there_and_back_MV_per_cm": {"r²SCAN+rVV10": [6.4, 9.3], "r²SCAN": [5.1, 8.4], "PBEsol": [7.1, 10.1], "LDA": [8.6, 10.0]}, "reversed_state's_energy_meV_per_formula_unit": {"r²SCAN+rVV10": -9.0, "r²SCAN": -9.1, "PBEsol": -8.0, "LDA": -7.7}, "antipolar_shift_near_halfway_A": {"r²SCAN+rVV10": 0.02, "r²SCAN": 0.03, "PBEsol": 0.02, "LDA": 0.02}, "r²SCAN+rVV10": {"anions'_mean_travel_against_the_cations_A": 0.567, "effective_charge_of_an_anion_over_that_travel_e": -1.97, "images": {"charge_switched_uC_per_cm2": [0.0, 6.1, 12.2, 18.9, 28.5, 33.2, 39.9, 48.6, 60.6, 76.8, 82.1, 88.4, 94.3, 100.5, 104.0], "energy_meV_per_formula_unit": [0.0, 3.6, 11.4, 20.0, 25.3, 24.2, 18.9, 7.4, 13.2, 25.0, 22.3, 12.8, 1.0, -7.4, -9.0], "largest_force_left_eV_per_A": 0.07}}, "top": {"r²SCAN+rVV10": {"a_b_c_A": [5.287, 5.118, 5.113], "volume_per_cation_site_A3": 34.59, "by_element": {"Gd": {"coordination": 7.2, "bond_A": 2.316, "bader_charge_e": 2.22}, "Zr": {"coordination": 6.3, "bond_A": 2.14, "bader_charge_e": 2.69}, "Ta": {"coordination": 5.2, "bond_A": 1.976, "bader_charge_e": 3.01}, "O": {"coordination": 3.0, "bond_A": 2.125, "bader_charge_e": -1.34}}, "mean_anion_shifts_from_fluorite_A": {"tetragonal_along_a": 0.309, "polar_along_c": 0.121, "antipolar_along_c": 0.105}}, "gap_eV": {"r²SCAN+rVV10": 4.24, "HSE06": 5.37}}}, "across the cation planes": {"motion": "The threefold oxygens go on through a plane of cations, by the Pbcm structure. That moves charge the opposite way to the other two routes.", "barrier_meV_per_formula_unit": {"r²SCAN+rVV10": 116.9, "r²SCAN": 128.2, "PBEsol": 120.4, "LDA": 119.0, "HSE06": 146.4}, "polarisation_uC_per_cm2": {"r²SCAN+rVV10": 66.8, "r²SCAN": 69.1, "PBEsol": 66.7, "LDA": 66.3}, "steepest_slope_as_a_field_there_and_back_MV_per_cm": {"r²SCAN+rVV10": [13.2, 14.0], "r²SCAN": [14.1, 14.7], "PBEsol": [14.1, 15.1], "LDA": [14.7, 15.7]}, "reversed_state's_energy_meV_per_formula_unit": {"r²SCAN+rVV10": 0.5, "r²SCAN": 0.5, "PBEsol": 0.2, "LDA": 0.4}, "r²SCAN+rVV10": {"anions'_mean_travel_against_the_cations_A": 0.71, "effective_charge_of_an_anion_over_that_travel_e": -2.02, "images": {"charge_switched_uC_per_cm2": [0.0, 8.3, 18.6, 31.8, 47.5, 64.8, 84.2, 100.6, 114.2, 125.1, 133.6], "energy_meV_per_formula_unit": [0.0, 7.3, 30.9, 68.2, 104.0, 116.7, 105.5, 73.3, 33.6, 7.9, 0.5], "largest_force_left_eV_per_A": 0.03}}, "top": {"r²SCAN+rVV10": {"a_b_c_A": [5.302, 5.02, 5.06], "volume_per_cation_site_A3": 33.66, "by_element": {"Gd": {"coordination": 7.0, "bond_A": 2.318, "bader_charge_e": 2.2}, "Zr": {"coordination": 6.2, "bond_A": 2.133, "bader_charge_e": 2.67}, "Ta": {"coordination": 6.0, "bond_A": 2.013, "bader_charge_e": 3.0}, "O": {"coordination": 3.0, "bond_A": 2.115, "bader_charge_e": -1.33}}, "mean_anion_shifts_from_fluorite_A": {"tetragonal_along_a": 0.368, "polar_along_c": 0.622, "antipolar_along_c": 0.622}}, "gap_eV": {"r²SCAN+rVV10": 3.96, "HSE06": 5.03}}}}, "easiest_uniform_route": {"r²SCAN+rVV10": "with the layers changing roles or by the tetragonal structure (within 2 meV)", "r²SCAN": "with the layers changing roles or by the tetragonal structure (within 2 meV)", "PBEsol": "with the layers changing roles or by the tetragonal structure (within 2 meV)", "LDA": "with the layers changing roles or by the tetragonal structure (within 2 meV)", "HSE06": "with the layers changing roles or by the tetragonal structure (within 2 meV)"}, "lowest_free_path_found": {"search": "PET-MAD relaxed 14 paths, towards 3 reversed states. The one that was kept, by its r²SCAN+rVV10 top, began as the route with the layers changing roles, taken as a moving front. It has 2 high summits in PET-MAD, of which r²SCAN+rVV10 refined 1.", "barrier_meV_per_formula_unit": {"r²SCAN+rVV10": 11.1, "r²SCAN": 7.8, "PBEsol": 13.8, "LDA": 15.6, "HSE06": 6.1}, "r²SCAN+rVV10": {"barrier_eV_per_cell": 0.36, "barrier_over_the_lowest_uniform_one": 0.44, "rows_of_oxygen_at_the_top": {"under a fifth of the way": 7, "on their way": 6, "over four fifths of the way": 3}}, "top": {"r²SCAN+rVV10": {"a_b_c_A": [5.29, 5.109, 5.133], "volume_per_cation_site_A3": 34.68, "by_element": {"Gd": {"coordination": 7.2, "bond_A": 2.322, "bader_charge_e": 2.22}, "Zr": {"coordination": 6.3, "bond_A": 2.138, "bader_charge_e": 2.69}, "Ta": {"coordination": 5.5, "bond_A": 1.981, "bader_charge_e": 3.02}, "O": {"coordination": 3.0, "bond_A": 2.124, "bader_charge_e": -1.34}}, "mean_anion_shifts_from_fluorite_A": {"tetragonal_along_a": 0.323, "polar_along_c": 0.118, "antipolar_along_c": 0.112}}, "gap_eV": {"r²SCAN+rVV10": 4.23, "HSE06": 5.34}}}, "changes": {"from": "ZrO2, stress-free", "the barrier to uniform reversal by the tetragonal structure, in meV per formula unit": {"r²SCAN+rVV10": -15.9, "r²SCAN": -18.1, "PBEsol": -14.1, "LDA": -12.0, "HSE06": -18.0, "methods_agree_on_the_sign": "yes"}, "the barrier to uniform reversal with the layers changing roles, in meV per formula unit": "Not compared, as the two cases' bands pass by different structures halfway.", "the barrier to uniform reversal across the cation planes, in meV per formula unit": {"r²SCAN+rVV10": -12.2, "r²SCAN": -14.2, "PBEsol": -14.4, "LDA": -11.7, "HSE06": -17.4, "methods_agree_on_the_sign": "yes"}, "the barrier on the lowest free path found, in meV per formula unit": {"r²SCAN+rVV10": -31.1, "r²SCAN": -33.0, "PBEsol": -27.8, "LDA": -22.7, "HSE06": -34.8, "methods_agree_on_the_sign": "yes", "note": "The two paths lead to different reversed states, by different routes, which the methods can rank differently. The two paths differ in kind, as only one has its rows in step at its top."}, "the polarisation that reverses by the tetragonal structure, in μC/cm²": {"r²SCAN+rVV10": -1.7, "r²SCAN": -2.8, "PBEsol": -1.8, "LDA": -1.4, "methods_agree_on_the_sign": "yes"}, "the polarisation that reverses across the cation planes, in μC/cm²": {"r²SCAN+rVV10": 0.3, "r²SCAN": 1.3, "PBEsol": 0.5, "LDA": 0.2, "methods_agree_on_the_sign": "too close to tell"}}, "r²SCAN+rVV10_structure_at_the_top_with_the_layers_changing_roles": {"cell_A": [[10.575, 0.0, 0.0], [0.0, 10.236, 0.0], [0.0, 0.0, 10.226]], "fractional_positions": {"Gd": "0.0007 0.0061 0.0177; 0.4958 0.2472 0.2617; 0.5046 0.4952 0.5179; 0.7542 0.7583 0.0117", "Zr": "0.0104 0.9982 0.5109; 0.9988 0.2494 0.2655; 0.9972 0.2445 0.7622; 0.0025 0.5058 0.0111; 0.0068 0.4963 0.5105; 0.0004 0.7498 0.2600; 0.9888 0.7453 0.7586; 0.2449 0.0069 0.2550; 0.2407 0.0026 0.7622; 0.2583 0.2444 0.0053; 0.2613 0.2402 0.5096; 0.2403 0.5050 0.7645; 0.2565 0.7553 0.0193; 0.2556 0.7449 0.5088; 0.5106 0.0142 0.0086; 0.5097 0.9967 0.5097; 0.4891 0.2449 0.7591; 0.5065 0.5107 0.0070; 0.4999 0.7484 0.2585; 0.7418 0.0075 0.2581; 0.7542 0.9984 0.7636; 0.7546 0.2569 0.0105; 0.7601 0.2315 0.5105; 0.7591 0.7387 0.5043", "Ta": "0.2356 0.4998 0.2617; 0.4782 0.7536 0.7649; 0.7328 0.5024 0.2592; 0.7514 0.4978 0.7527", "O": "0.1448 0.1419 0.1428; 0.1095 0.1304 0.3879; 0.1465 0.1247 0.6356; 0.1173 0.1449 0.8838; 0.0811 0.3992 0.1659; 0.1617 0.3857 0.3970; 0.0921 0.3823 0.6536; 0.1648 0.3975 0.9139; 0.1578 0.6247 0.1422; 0.1011 0.6246 0.3855; 0.1479 0.6276 0.6353; 0.0965 0.6384 0.8915; 0.1120 0.8746 0.1601; 0.1673 0.8882 0.4104; 0.0862 0.8857 0.6608; 0.1669 0.8902 0.9085; 0.3840 0.1186 0.1295; 0.3580 0.0947 0.3950; 0.3986 0.1158 0.6359; 0.3601 0.1161 0.8844; 0.3263 0.3782 0.1581; 0.3981 0.3453 0.4177; 0.3391 0.3633 0.6636; 0.4165 0.3620 0.9121; 0.4029 0.6241 0.1360; 0.3409 0.6050 0.3809; 0.3967 0.6292 0.6500; 0.3460 0.6228 0.8906; 0.3529 0.8687 0.1548; 0.4207 0.8416 0.4155; 0.3341 0.8616 0.6573; 0.4108 0.8639 0.8999; 0.6455 0.1256 0.1286; 0.6164 0.1241 0.3933; 0.6491 0.1122 0.6357; 0.6046 0.1603 0.8940; 0.5969 0.3925 0.1437; 0.6707 0.3798 0.3921; 0.6066 0.3716 0.6689; 0.6762 0.4180 0.9076; 0.6473 0.6235 0.1438; 0.6107 0.6318 0.3825; 0.6628 0.6153 0.6409; 0.5871 0.6523 0.8802; 0.5982 0.8841 0.1526; 0.6676 0.8839 0.4057; 0.5795 0.8623 0.6574; 0.6510 0.9148 0.9024; 0.8837 0.1474 0.1437; 0.8611 0.0988 0.3931; 0.9003 0.1213 0.6355; 0.8511 0.1271 0.8832; 0.8368 0.3896 0.1573; 0.9179 0.3415 0.4203; 0.8425 0.3672 0.6583; 0.9183 0.3569 0.9111; 0.9049 0.6311 0.1366; 0.8483 0.5918 0.3844; 0.9000 0.6127 0.6346; 0.8505 0.6041 0.8761; 0.8606 0.8834 0.1661; 0.9231 0.8365 0.4205; 0.8329 0.8594 0.6485; 0.9014 0.8667 0.8854"}}, "notes_on_the_results": {"doubts": ["On the free path HSE06 has only a point at the r²SCAN+rVV10 top, and is much lower there. Its own top may lie elsewhere on that path and be higher.", "The free path's top lies at 0.68 eV a cell in PET-MAD and 0.36 in r²SCAN+rVV10, where an atom has moved 0.41 Å from the path. So the search is a poor guide here, and it wasn't tested that this saddle still joins the two states."]}, "run_times": ["tighter r²SCAN+rVV10 relaxations of the phases in our DFT code, 12 runs (96 atoms): 47 to 707 s each on 8 vCPUs (AMD EPYC, Intel Xeon).", "one route's r²SCAN+rVV10 relaxations and elastic bands in our DFT code, with starts and steps from PET-MAD, 4 runs (96 atoms): 692 to 2,138 s each on 8 vCPUs (AMD EPYC).", "a search for paths with PET-MAD, and its r²SCAN+rVV10 saddles in our DFT code, 2 runs (96 atoms): 1,315 to 1,895 s each on 16 vCPUs (AMD EPYC).", "r²SCAN+rVV10 single points in our DFT code, with a search for lower electronic states and Bader charges (96 atoms): 693 s on 16 vCPUs (AMD EPYC).", "the phases, bands and saddle relaxed again in r²SCAN, in our DFT code, with steps from PET-MAD (96 atoms): 2,685 s on 8 vCPUs (AMD EPYC).", "tighter r²SCAN relaxations of the phases in our DFT code (96 atoms): 192 s on 8 vCPUs (AMD EPYC).", "r²SCAN single points in our DFT code, with a search for lower electronic states (96 atoms): 344 s on 16 vCPUs (AMD EPYC).", "the phases, bands and saddle relaxed again in PBEsol, in our DFT code, with steps from PET-MAD (96 atoms): 1,557 s on 8 vCPUs (AMD EPYC).", "tighter PBEsol relaxations of the phases in our DFT code (96 atoms): 798 s on 8 vCPUs (Intel Xeon).", "PBEsol single points in our DFT code, with a search for lower electronic states (96 atoms): 268 s on 16 vCPUs (AMD EPYC).", "the phases, bands and saddle relaxed again in LDA, in our DFT code, with steps from PET-MAD (96 atoms): 1,790 s on 8 vCPUs (AMD EPYC).", "tighter LDA relaxations of the phases in our DFT code (96 atoms): 156 s on 8 vCPUs (Intel Xeon).", "LDA single points in our DFT code, with a search for lower electronic states (96 atoms): 252 s on 16 vCPUs (AMD EPYC).", "HSE06 single points in our DFT code, with a search for lower electronic states (96 atoms): 75 s on one H200.", "r²SCAN+rVV10 single points in our DFT code, with a search for lower electronic states and Berry phases (96 atoms): 1,135 s on 16 vCPUs (AMD EPYC).", "r²SCAN single points in our DFT code, with a search for lower electronic states and Berry phases (96 atoms): 1,020 s on 16 vCPUs (AMD EPYC).", "PBEsol single points in our DFT code, with a search for lower electronic states and Berry phases (96 atoms): 865 s on 16 vCPUs (AMD EPYC).", "LDA single points in our DFT code, with a search for lower electronic states and Berry phases (96 atoms): 769 s on 16 vCPUs (AMD EPYC).", "r²SCAN+rVV10 single points in our DFT code, with a search for lower electronic states, 2 runs (96 atoms): 122 to 138 s each on 16 vCPUs (AMD EPYC, Intel Xeon 6975P-C)."]}